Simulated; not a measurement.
{"formula": "ScRu5Ga6", "space_group": "Immm", "property": "plasma frequency and Fermi velocity", "method": {"name": "r²SCAN", "program": "The DFT code and BoltzTraP2 26.3.1", "known_error": "In our tests on 28 metals, its plasma frequencies missed the measured ones by 13% in the median and were mostly too high, most of all in the magnets Fe and FeSn, at 1.7 and 2.6 times the measured."}, "notes": ["BoltzTraP2 interpolated the bands from 192 irreducible k-points. The sums over the Fermi surface are at 300 K, without spin–orbit coupling. The plasma frequency is Drude's, unscreened. All electrons are taken to have one mean free path λ, which isn't calculated. Correlations that make electrons heavier are left out."], "values": {"plasma_frequency_eV": 3.58, "rms_fermi_velocity_1e5_m_per_s": 4.02, "resistivity_times_mean_free_path_1e-16_ohm_m2": 16.3, "lowest_plasma_frequency_eV": 2.91, "highest_plasma_frequency_eV": 4.6, "resistivity_times_mean_free_path_along_best_axis_1e-16_ohm_m2": 9.99, "resistivity_times_mean_free_path_along_worst_axis_1e-16_ohm_m2": 26.5}, "structure": {"cell": {"a": 4.294, "b": 6.149, "c": 12.845}, "sites": [["Sc", "2a", 0, 0, 0], ["Ru", "2d", 0.5, 0, 0.5], ["Ru", "4i", 0, 0, 0.3315], ["Ru", "4j", 0.5, 0, 0.1507], ["Ga", "4h", 0, 0.2196, 0.5], ["Ga", "8l", 0, 0.2664, 0.1773]], "relaxed_in": "r²SCAN", "starting_structure": "a calculated one from the Alexandria database"}, "ground_state": {"method": "r²SCAN", "program": "dft", "energy_above_hull_meV_per_atom": 48, "magnetic_order": "none"}, "notes_on_the_results": {"notes": ["The plasma frequency is 4.60 eV along a, 2.97 along b and 2.91 along c, with a root mean square of 3.58. On their own k-mesh, these sums have 0.43 states per eV and atom at the Fermi level.", "The resistivity times λ is 9.99 × 10⁻¹⁶ Ω m² along a, 21.6 along b and 26.5 along c, with a harmonic mean of 16.3."]}, "run_times": {"this_property": ["r²SCAN single point with band energies, 3 runs (12 atoms, 243 k-points): from 9 s (bands at 77 k-points) to 21 s (bands at 320 k-points) on 16 vCPUs (AMD EPYC), summing to 42 s.", "BoltzTraP2, band interpolation and Boltzmann transport, 2 runs (12 atoms, 6 bands): 4 s (77 irreducible k-points) and 4 s (192 irreducible k-points) on 4 vCPUs (AMD EPYC).", "Together these used 12 vCPU-minutes."]}}